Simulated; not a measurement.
{"formula": "MgTiO3", "space_group": "R3c", "property": "Bader charges", "method": {"name": "r²SCAN, with Bader's analysis of the density", "program": "our DFT code", "known_error": "In our tests on over 100 crystals, our DFT code's and VASP's mean charges of an element differed by 0.01 e in the median, and by about 0.3 e at most, in perchlorates, where our DFT code's match a calculation with all the electrons."}, "notes": ["A Bader charge is not an oxidation state: in a salt it's usually smaller, and in an alloy it also counts how the atoms share the space.", "Our own script averages the atoms' charges, and gives any maximum of the density on a bond between two like atoms of a non-metal or metalloid to those atoms.", "The remaining notes are on the crystal's structure and ground state.", "In a wide-gap oxide of Ti, V, Nb, Ta, Mo or W, the gap in r²SCAN is typically 0 to 15% below the measured edge of absorption, by our tests."], "caution": "The crystal's structure or ground state is in some doubt; see the notes after the results.", "values": {"mean_charges_e": {"Mg": 1.76, "Ti": 2.32, "O": -1.36}, "mean_basin_volumes_Å3": {"Mg": 4.6, "Ti": 7.0, "O": 13.1}}, "structure": {"cell": {"a": 5.069, "c": 13.743}, "sites": [["Mg", "6a", 0, 0, 0], ["Ti", "6a", 0, 0, 0.2141], ["O", "18b", 0.0425, 0.3465, 0.2734]], "relaxed_in": "r²SCAN", "starting_structure": "a calculated one from the Materials Cloud three-dimensional crystals database, as copied in the data set Massive Atomic Diversity"}, "ground_state": {"method": "r²SCAN", "program": "our DFT code", "energy_above_hull_meV_per_atom": 21, "magnetic_order": "none"}, "notes_on_the_results": {"notes": ["The remaining notes are on the crystal's structure and ground state.", "The crystal lies 21 meV per atom above another structure of this formula, a measured one (COD 9003758) in space group R-3."]}, "run_times": {"this_property": ["Our DFT code, r²SCAN single point with Bader charges (10 atoms, 432 k-points): 22 s on 4 vCPUs (Intel Xeon)."]}}